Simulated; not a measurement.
{"formula": "Sr2RhTaO6", "space_group": "I4/m", "property": "point defect", "of": {"defect": "Rh vacancy"}, "method": {"name": "HSE06 supercell at one k-point, with the atoms held where r²SCAN left them after a search in PBEsol, and corrected for its size", "program": "VASP 6.6.1, with our DFT code for the band gap and the permittivities, and pydefect 0.10.1 for the correction", "known_error": "This sort of defect wasn't checked systematically, but donors' levels deeper than 0.1 eV were 0.3 eV from measured ones on average, and anion vacancies' 0.5 eV; it binds localised holes less deeply than our study in r²SCAN, by up to 2 eV in the widest gaps."}, "notes": ["Charges from +1 to −3 were calculated, in a supercell of 60 atoms whose images lie 9.7 Å apart. There, at one mean-value k-point, away from Γ, VASP relaxed 24 defect structures with PBEsol, and then, with r²SCAN, the best at each charge that the defect held. A relaxation stops, often at its first step in the second functional, once it is predicted to gain under 4 meV more in the first or 8 meV in the second, and that gain is counted. One that runs out of steps may have up to 50 meV left. The size correction (after Kumagai and Oba) uses a static permittivity of 18 to 21 by axis.", "At a charge of −1 or above, the vacancy's holes can bond the anions around it in many ways. So further starting structures brought those anions together, or moved one towards the empty site. The most promising new structures, if any, were also relaxed in r²SCAN, and count where it finds them clearly lower. A still lower one isn't ruled out.", "In such a compound of Rh and Ta, HSE06's gap may be too wide as well as too narrow, and the levels' depths err with it.", "The remaining notes are on the crystal's structure and ground state.", "In our tests on compounds of Rh, Ir, Pd, Pt or Au with oxygen or a halogen, the gap in r²SCAN was typically 30 to 50% narrower than HSE06's, which may itself be too wide."], "caution": "Some of these results are doubtful; see the notes after them.", "values": {"host_band_gap_eV": 3.02, "stable_charges": null, "transition_levels": [{"charges": "0/-1", "above_valence_band_eV": null, "below_conduction_band_eV": null}, {"charges": "-1/-2", "above_valence_band_eV": null, "below_conduction_band_eV": null}, {"charges": "-2/-3", "above_valence_band_eV": null, "below_conduction_band_eV": null}]}, "structure": {"cell": {"a": 5.593, "c": 8.001}, "sites": [["Sr", "4d", 0, 0.5, 0.25], ["Rh", "2a", 0, 0, 0], ["Ta", "2b", 0, 0, 0.5], ["O", "4e", 0, 0, 0.2534], ["O", "8h", 0.2157, 0.2913, 0]], "relaxed_in": "r²SCAN", "starting_structure": "a calculated one, made by putting other elements into a structure from the Materials Project or the Crystallography Open Database and relaxing it with the learned potential PET-OMat"}, "ground_state": {"method": "r²SCAN", "program": "our DFT code", "energy_above_hull_meV_per_atom": 0, "magnetic_order": "none"}, "notes_on_the_results": {"notes": ["VASP then ran HSE06 on two of the defect's structures and on the perfect cell, with the atoms held. Those are the states that were stable in r²SCAN or might become so, and the hybrid hasn't tested any other charge. The valence-band top is the perfect cell's highest level, moved by r²SCAN's step from its k-point to the true top, and the gap of 3.0 eV is HSE06's by our DFT code. These values leave out spin–orbit coupling, which narrows the ground state's gap by 0.04 eV.", "A carrier is widely spread in the hybrid. In so small a cell its exchange with itself and the size correction then make its level too deep, so that isn't settled. In our tests such acceptors came out 0.15 to 0.35 eV deeper than measured.", "As the Fermi level rises through the gap, the defect's charge seems to go from 0 to −1, then −2, then −3. (0/−1) isn't settled: at a charge of 0, a further hole may well be held like the one before it, but this method can't show by how much. (−1/−2) isn't settled: at a charge of −1, a further hole may well be held like the one before it, but this method can't show by how much. (−2/−3) isn't settled, and came out 0.33 eV above the valence-band top and 2.69 eV below the conduction-band bottom. It isn't known whether the defect can turn positive.", "Counting from the valence-band top, the study from r²SCAN's energies, in the same gap, has (0/−1) not settled; (−1/−2) not settled; (−2/−3) at 0.55 eV. That study's energy at a charge of −2 isn't plain r²SCAN's, whose self-interaction tends to spread a carrier. The trapped hole's energy is taken from its orbital, as calculated in the same structure without that carrier. Not all of that study's levels are settled.", "At a charge of −3, its 6 nearest O (at first 2.03 Å away) move about 0.15 Å outwards. At a charge of −2, with one unpaired electron and 57% of the atoms' spin on one Rh, its 6 nearest O (at first 2.03 Å away) move about 0.15 Å outwards.", "At a charge of −2 a carrier has a wide orbital, which in so small a cell gains up to 0.17 eV too much by exchange with itself, so it may be bound that much less. With self-interaction taken out, the study in r²SCAN traps a hole 0.55 eV from the valence-band top, at a charge of −2. Methods can differ by half an eV or more on such a carrier, even on one structure.", "Another form of this crystal is 1 meV per atom lower, so this one may be unstable to a distortion that this supercell can't hold."]}, "run_times": {"this_property": ["Our DFT code, HSE06 single point with band energies (10 atoms, 4×4×4 k-mesh, bands at 3 k-points): 24 s on 16 vCPUs (AMD EPYC).", "Our DFT code, r²SCAN single point with band energies (10 atoms, 6×6×6 k-mesh, bands at 4 k-points): 12 s on 4 vCPUs (AMD EPYC).", "Our DFT code, r²SCAN DFPT Γ-point phonons, permittivity and Born charges with their ground state (10 atoms, 5×5×5 k-mesh, further k-points of its own for the field's response): 26 s on 16 vCPUs (AMD EPYC).", "pydefect, finite-size charge corrections, 34 runs: 1 to 3 s each on 4 vCPUs (AMD EPYC), summing to 73 s.", "Its runs, timed or not, include those on the perfect crystal, and the semilocal search for the defect's structures."]}}